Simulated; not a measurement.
{"formula": "RbBaMoF6", "space_group": "P-31c", "property": "orbital make-up of the electronic states", "method": {"name": "r²SCAN+U (U = 2.7 eV on Mo), with Löwdin's projections of the states", "program": "our DFT code", "known_error": "In our tests on eleven compounds of Cr to Ni, VASP's U, which acts on other orbitals than our DFT code's, gave the d states 1 to 9 points more of the valence edge, in one made the lowest empty state another band's, and moved the d states' centre up by up to 0.4 eV and the anion's p down by up to 0.6 in the five where those were compared, while another choice of orbitals often changes a share by 10 to 60% of itself."}, "notes": ["Our DFT code projects the states on free atoms' orbitals, made orthogonal by Löwdin's method, and our own script averages over energy, so counts and shares are approximate.", "A shell's centre is the mean energy of the middle 80% of its filled states, over all its element's atoms, and its marks are the means around their 10% and 90% points. Its count includes its share of the bonds, so a formally empty shell has one too.", "What a shell has below the lowest energy that is counted, as in the 2s bands of N, O and F, is left out, so its count can be short.", "Energies are from the valence-band top, and states are counted down to −12 eV, or −17 for Rb 4p and Ba 5p. A shell may have gaps between its marks, so its centre is a mean and needn't be a level. Weight in a distant band can pull a mark far out, and the centre too.", "The U lowers the filled states of the shell that it acts on and raises the empty ones, so these figures depend on its size.", "The shares of the highest filled and the lowest empty state are means over any states that are degenerate with them. Those within 0.3 eV can differ, since a flatter band nearby can outweigh that state.", "The empty d shell of Ba is projected on for the shares, and not for the counts.", "The d shell of Ba is wide enough to take in part of the neighbours' states, so its weight in the filled states can be too high.", "These states are calculated without spin–orbit coupling, which would split Ba 5p and Rb 4p.", "The remaining notes are on the crystal's structure and ground state.", "The gap in r²SCAN+U may be too narrow, but a U on Mo or W can also open a gap in a crystal that is really a metal.", "r²SCAN+U can choose the wrong magnetic order, or give one to a crystal that really has none."], "caution": "Some of these results are doubtful; see the notes after them.", "values": {"filled_shells": {"Rb 4p": {"electrons_per_atom": 6.0, "centre_eV": -9.46, "lower_mark_eV": -9.6, "upper_mark_eV": -9.1}, "Ba 5p": {"electrons_per_atom": 5.9, "centre_eV": -11.64, "lower_mark_eV": -11.7, "upper_mark_eV": -10.8}, "Mo 4d": {"electrons_per_atom": 3.9, "centre_eV": -2.39, "lower_mark_eV": -5.4, "upper_mark_eV": 0.0}, "F 2p": {"electrons_per_atom": 5.7, "centre_eV": -4.06, "lower_mark_eV": -5.3, "upper_mark_eV": -3.2}}, "shares_within_0.3_eV_of_the_valence_band_top_percent": {"Mo 4d": 68, "F 2p": 29, "Ba 5d": 1, "the rest": 2}, "shares_within_0.3_eV_of_the_conduction_band_bottom_percent": {"Mo 4d": 4, "Ba 5d": 2, "F 2p": 2, "the rest": 93}, "shares_of_the_highest_filled_state_percent": {"Mo 4d": 66, "F 2p": 32, "the rest": 2}, "shares_of_the_lowest_empty_state_percent": {"Ba 5d": 1, "Mo 4d": 1, "the rest": 98}, "other_spins_edge_below_the_valence_band_top_eV": 3.02, "other_spins_edge_above_the_conduction_band_bottom_eV": 0.09, "top_and_bottom_have_opposite_spins": false}, "structure": {"cell": {"a": 6.604, "c": 9.067}, "sites": [["Rb", "2b", 0, 0, 0], ["Ba", "2c", "1/3", "2/3", 0.25], ["Mo", "2d", "2/3", "1/3", 0.25], ["F", "12i", 0.0608, 0.4011, 0.6328]], "relaxed_in": "r²SCAN+U (U = 2.7 eV on Mo)", "starting_structure": "a calculated one from the Alexandria database"}, "ground_state": {"method": "r²SCAN+U", "program": "our DFT code", "energy_above_hull_meV_per_atom": 58, "magnetic_order": "ferromagnetic", "kind_of_order_is_decided_in_this_method": false}, "notes_on_the_results": {"notes": ["The highest energy at which Rb 4p holds most of the states is −9.39 eV, and the next band begins 3.75 eV above that. The highest energy at which Ba 5p holds most of the states is −11.59 eV, and the next band begins 1.95 eV above that.", "The rest of the states lies in shells that aren't named, such as most elements' outer s, or in no orbital, as between the atoms. At the conduction-band bottom it is so large that the named shells are a poor description. Most metals' empty p shells aren't projected on, so their neighbours' counts and shares take in part of that weight.", "The remaining notes are on the crystal's structure and ground state.", "The magnetic order is undecided, since the lowest states are too close to rank with confidence.", "The gap depends on the order: in r²SCAN+U and on the same k-points, another state, with opposed spins and no net moment, has a gap that is 0.08 eV wider."]}, "run_times": {"this_property": ["Our DFT code, r²SCAN+U single point with density of states, 2 runs (18 atoms, 75 k-points, 600-point k-mesh for the density of states, spin-polarised): 52 to 55 s each on 16 vCPUs (Intel Xeon).", "Of these, the runs added for the analysis of the shells (methods run: r²SCAN+U) used 15 vCPU-minutes.", "Of these, the runs added for the analysis of the band edges (methods run: r²SCAN+U) used 14 vCPU-minutes.", "A calculation may also rest on runs that weren't added for it."]}}